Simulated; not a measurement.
{"formula": "CeZrN2Te", "space_group": "P2_1/m", "property": "refractive index and optical absorption", "method": {"name": "r²SCAN by independent particles, moved to HSE06's gap, without excitons, local fields, phonons or spin–orbit coupling", "program": "dft", "known_error": "In our tests on 54 crystals with direct gaps over 1.2 eV, it missed the refractive index measured below the gap by 3% on average, while Abbe numbers were about a quarter too high, and absorption near the edge was often only half the measured."}, "notes": ["The onsets share the error of HSE06's gap. In our three tests on gaps that end in an empty f level, HSE06 without spin–orbit coupling lay 0 to 1.1 eV above the measured optical gap.", "Coordinates of k are in the reciprocal axes of the conventional cell."], "caution": "Some of these results are doubtful; see the notes after them.", "structure": {"cell": {"a": 6.821, "b": 4.037, "c": 7.677, "beta": 108.51}, "sites": [["Ce", "2e", 0.1729, 0.25, 0.4249], ["Zr", "2e", 0.1377, 0.25, 0.9134], ["N", "2e", 0.9819, 0.25, 0.6255], ["N", "2e", 0.9894, 0.25, 0.1154], ["Te", "2e", 0.5424, 0.25, 0.2357]], "relaxed_in": "r²SCAN", "starting_structure": "a calculated one from the Alexandria database"}, "values": {"refractive_index_at_long_wavelengths": 3.26, "electronic_permittivity": 10.6, "refractive_index_at_589_nm": 3.8, "refractive_index_at_589_nm_by_polarisation": {"along b": 3.63, "at 9° from a": 3.63, "nearly perpendicular to the ab plane": 4.12}, "birefringence_at_long_wavelengths": 0.343, "birefringence_at_589_nm": 0.493, "abbe_number": null, "onset_of_direct_absorption_at_1_per_μm_eV": 1.19, "onset_above_band_gap_eV": 0.06, "onset_of_direct_absorption_at_10_per_μm_eV": 1.77, "direct_absorption_at_589_nm_per_μm": 19, "efficiency_of_an_ideal_solar_cell_0.5_μm_thick_by_direct_absorption_percent": 30.8}, "ground_state": {"method": "r²SCAN", "program": "dft", "energy_above_hull_meV_per_atom": 21, "magnetic_order": "none"}, "notes_on_the_results": {"notes": ["Every transition is moved up by 0.60 eV, which makes the least direct gap 1.17 eV, as in HSE06. The band gap in HSE06 is 1.13 eV, and without phonons nothing is absorbed between the two.", "The transition across r²SCAN's least direct gap, at the zone-boundary point k = (0.5, 0, −0.5), is weak: its Kane energy 2|p|²/m is 0.14 eV, as a mean over polarisations. That is summed over the 2 transitions within about 0.03 eV of the lowest. No transition at that point up to 3.0 eV higher has a mean Kane energy of 1 eV.", "Some polarisation reaches 1 per μm at 1.17 eV, and at 1.34 eV all of them do, a spread of 0.17 eV. The first polarisation lies along b and the last at 47° from c, 90° apart.", "Up to 8 eV, the mean ε₂, smoothed by 0.1 eV, has peaks of 10 at 2.7 eV and 11 at 4.8 eV.", "Light of 589 nm lies above the direct gap, so the index there is the real part of a complex one, which we haven't tested and which can change fast with the wavelength. The mean index doesn't rise from 656 nm to 486, where it is 3.82 and 3.50, so it has no Abbe number.", "Sunlight (AM1.5G) offers 43.3 mA/cm² above the band gap of 1.13 eV, of which a film 500 nm thick on a mirror, with no reflection at its front, absorbs 40.0. With only the radiative loss of a perfect absorber with that gap, a film's efficiency would be 30.8%. That is as uncertain as the absorption near the edge.", "The shift exceeds the gap that it corrects, so the strength of the absorption near the edge is uncertain. If p, d or f levels of Te form a band edge, spin–orbit coupling mixes them, which can brighten a weak or forbidden transition, though not one that parity forbids, and can shrink the spread between polarisations. r²SCAN misplaces the f levels of Ce, so the transitions from or to them are unreliable.", "Spin–orbit coupling, which is left out, narrows the least direct gap by 0.11 eV, and may move the onsets by as much.", "The remaining notes are on the crystal's structure and ground state.", "In r²SCAN, a gap as narrow as this crystal's is often half the real one, or less."]}, "run_times": {"this_property": ["HSE06 single point with band energies (10 atoms, 80 k-points, bands at 5 k-points): 75 s on 16 vCPUs (AMD EPYC).", "r²SCAN single point with independent-particle optics (10 atoms, 168 k-points, 84-point k-mesh for the optics, 123 bands, k·p interpolation between the k-points): 85 s on 4 vCPUs (Intel Xeon).", "r²SCAN single point with independent-particle optics (10 atoms, 168 k-points, 1 k-point for the optics, 49 empty bands): 43 s on 4 vCPUs (Intel Xeon).", "Together these used 29 vCPU-minutes."]}}